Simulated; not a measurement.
{"formula": "Hf2PtAl2", "space_group": "P4/mbm", "property": "optical response and colour of a metal", "method": {"name": "r²SCAN", "program": "dft", "known_error": "In our tests on 21 metals, its reflectance near 633 nm missed the measured one by 4 percentage points in the median, but by 19 to 28 in copper, TiN and AuAl₂, and in an earlier test by 38 in VN."}, "notes": ["The spectrum is that of independent particles, without local fields or spin–orbit coupling. The free electrons' damping isn't calculated, but taken as 0.1 eV. The transitions between bands are smeared by 0.1 eV, and their lifetimes, which would smooth peaks and dips, are left out.", "A reflectance is a flat surface's at normal incidence, and the colour is that of its mirror reflection in daylight. They and ε are means over polarisations. The film is free-standing and has that mean ε, and the sunlight is AM1.5G. The sphere is far smaller than the wavelength, and a value for a range is a mean over photon energy.", "The lowest plasmon is taken as the first energy at which ε₁ rises through zero with an ε₂ under 2, or under 5 if that zero is sharp. The strongest peak of energy loss can lie far higher. Over 8 eV ε₁ often grazes zero, so the plasmon can be many eV wide, and another zero could have counted. Its energy hasn't been tested against measurement."], "structure": {"cell": {"a": 6.427, "c": 4.294}, "sites": [["Hf", "4g", 0.1685, 0.6685, 0], ["Pt", "2b", 0, 0, 0.5], ["Al", "4h", 0.3606, 0.8606, 0.5]], "relaxed_in": "r²SCAN", "starting_structure": "a calculated one from the Alexandria database"}, "values": {"unscreened_plasma_energy_of_free_electrons_eV": 2.5, "least_unscreened_plasma_energy_over_polarisations_eV": 2.32, "polarisation_of_plasmon_and_onset": "along c", "lowest_plasmon_eV": 16.5, "interband_onset_eV": null, "reflectance_percent": {"450 nm": 50, "550 nm": 49, "633 nm": 51, "650 nm": 51}, "permittivity_at_633_nm": {"ε1": 8.9, "ε2": 23}, "interband_ε2": {"0.5 eV": 20, "0.75 eV": 20, "1 eV": 17, "1.25 eV": 21, "1.5 eV": 23, "2 eV": 23, "3 eV": 14, "5 eV": 9.4}, "colour_CIELAB": {"L*": 76, "a*": 1, "b*": -1, "C*": 1}, "sunlight_absorbed_by_an_opaque_piece_percent": 50, "daylight_through_a_10_nm_film_percent": 21, "width_of_hyperbolic_range_eV": 0.0, "absorption_of_a_small_sphere_in_water_um2_per_um3": {"400 to 700 nm": 12, "700 to 1350 nm": 4.0}, "mean_interband_ε2_from_800_to_2500_nm": 20}, "ground_state": {"method": "r²SCAN", "program": "dft", "energy_above_hull_meV_per_atom": 59, "magnetic_order": "none"}, "notes_on_the_results": {"notes": ["The free electrons' plasma energy is 2.50 eV (2.3 across c and 2.8 along c). The plasmon is given for light polarised along c, where the crystal conducts best. That polarisation's ε₁ first rises through zero at 0.53 eV, but with an ε₂ of 29 that is too damped to count as a plasmon. The lowest zero that is sharp, or has little loss, is the plasmon at 16.50 eV.", "Up to 8 eV, the mean ε₂ of the transitions between bands has a local peak of 23 at 1.6 eV. For light polarised along c, the ε₂ of the transitions between bands is already over 1 at 0.3 eV, the lowest energy that is looked at, so no onset is given. A clear window, in which it stays under 1 just above the plasmon, is looked for only where the plasmon lies under 5 eV.", "At 633 nm, by axis, ε is 12 + 29i across c and 3.3 + 13i along c. Depending on the polarisation, it reflects 55% across c and 42% along c, a contrast of 13 points.", "The absorption of a small sphere of it in water has no strong, clear peak between 0.5 and 5 eV, but rises to 47 μm² per μm³ by 5 eV. The sphere's plasmon needs ε₁ near −3.5 and a small ε₂.", "From 2.63 eV to 3.36 eV, ε₁ is negative for one polarisation and positive for another, and that is the widest of several such stretches. But to count as hyperbolic it has to be larger in size than ε₂ in both, and no such range is 0.05 eV wide. Within that stretch it comes nearest at 2.92 eV, where ε is −4.2 + 17i across c and 7.7 + 9.1i along c."]}, "run_times": {"this_property": ["r²SCAN single point with independent-particle optics (10 atoms, 320 k-points, 80-point k-mesh for the optics, 161 bands, k·p interpolation between the k-points): 95 s on 4 vCPUs (AMD EPYC)."]}}